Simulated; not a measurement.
{"formula": "TlPb2LaS4", "space_group": "P2/m", "property": "refractive index and optical absorption", "method": {"name": "r²SCAN+rVV10 by independent particles, moved to HSE06's gap, without excitons, local fields, phonons or spin–orbit coupling", "program": "dft", "known_error": "In our tests on 54 crystals with direct gaps over 1.2 eV, it missed the refractive index measured below the gap by 3% on average, while Abbe numbers were about a quarter too high, and absorption near the edge was often only half the measured."}, "notes": ["The onsets share the error of HSE06's gap. In our tests on 56 compounds of Tl, Pb or Bi, HSE06 without spin–orbit coupling missed the measured gap by 0.5 eV on average, and was usually too wide.", "The remaining notes are on the crystal's structure and ground state.", "The ground state's two gaps alone don't show whether spin–orbit coupling has inverted the bands.", "Without spin–orbit coupling, the gap in r²SCAN+rVV10 of a compound of Pb, Bi or Po can be far wider than the real one, as it is in PbTe and Bi₂Te₃.", "With spin–orbit coupling a gap in r²SCAN+rVV10 is usually too narrow, unless the bands are inverted, so it needn't be nearer the real one than the gap without."], "caution": "Some of these results are doubtful; see the notes after them.", "values": {"refractive_index_at_long_wavelengths": 3.1, "electronic_permittivity": 9.63, "refractive_index_at_589_nm": 3.54, "refractive_index_at_589_nm_by_polarisation": {"nearly perpendicular to the bc plane": 3.49, "along b": 3.52, "at 7° from c": 3.6}, "birefringence_at_long_wavelengths": 0.064, "birefringence_at_589_nm": 0.117, "abbe_number": null, "onset_of_direct_absorption_at_1_per_μm_eV": 1.51, "onset_above_band_gap_eV": 0.33, "onset_of_direct_absorption_at_10_per_μm_eV": 2.44, "direct_absorption_at_589_nm_per_μm": 6.0, "efficiency_of_an_ideal_solar_cell_0.5_μm_thick_by_direct_absorption_percent": 25.8}, "structure": {"cell": {"a": 7.292, "b": 4.243, "c": 7.38, "beta": 108.7}, "sites": [["Tl", "1a", 0, 0, 0], ["Pb", "1e", 0.5, 0.5, 0], ["Pb", "1g", 0.5, 0, 0.5], ["La", "1f", 0, 0.5, 0.5], ["S", "2m", 0.245, 0, 0.734], ["S", "2n", 0.2551, 0.5, 0.2715]], "relaxed_in": "r²SCAN+rVV10", "starting_structure": "a calculated one from the Alexandria database"}, "ground_state": {"method": "r²SCAN+rVV10", "program": "dft", "energy_above_hull_meV_per_atom": 58, "magnetic_order": "none"}, "notes_on_the_results": {"notes": ["Every transition is moved up by 0.25 eV, which makes the least direct gap 1.21 eV, as in HSE06. The band gap in HSE06 is 1.19 eV, and without phonons nothing is absorbed between the two.", "The transition across r²SCAN+rVV10's least direct gap, at Γ, is allowed: its Kane energy 2|p|²/m is 1.01 eV, as a mean over polarisations.", "Direct absorption that is under 1 per μm, but can still matter in a thick piece, begins at the least direct gap of 1.21 eV.", "Some polarisation reaches 1 per μm at 1.28 eV, and at 1.57 eV all of them do, a spread of 0.29 eV. The first polarisation lies nearly perpendicular to the bc plane and the last at 21° from c, 79° apart.", "Up to 8 eV, the mean ε₂, smoothed by 0.1 eV, has a peak of 23 at 4.3 eV.", "Light of 589 nm lies above the direct gap, so the index there is the real part of a complex one, which we haven't tested and which can change fast with the wavelength. The mean index rises by 0.3005 from 656 to 486 nm, for an Abbe number of 8.4, which doesn't count, since the crystal absorbs at or near those wavelengths.", "Sunlight (AM1.5G) offers 40.7 mA/cm² above the band gap of 1.19 eV, of which a film 500 nm thick on a mirror, with no reflection at its front, absorbs 31.7. With only the radiative loss of a perfect absorber with that gap, a film's efficiency would be 25.8%.", "If p, d or f levels of Tl and Pb form a band edge, spin–orbit coupling mixes them, which can shrink the spread between polarisations. r²SCAN+rVV10 misplaces the f levels of La, so the transitions from or to them are unreliable.", "Spin–orbit coupling, which is left out, narrows the least direct gap by 0.41 eV, and may move the onsets by as much. The absorption at 589 nm could then be much stronger. A solar cell's efficiency could be far from this one.", "Spin–orbit coupling may invert these bands, which would make this spectrum's edge false."]}, "run_times": {"this_property": ["HSE06 single point with band energies (8 atoms, 80 k-points, bands at 5 k-points): 25 s on 16 vCPUs (Intel Xeon).", "r²SCAN+rVV10 single point with independent-particle optics (8 atoms, 144 k-points, 72-point k-mesh for the optics, 90 bands, k·p interpolation between the k-points): 66 s on 4 vCPUs (Intel Xeon).", "r²SCAN+rVV10 single point with independent-particle optics (8 atoms, 144 k-points, 1 k-point for the optics, 25 empty bands): 23 s on 4 vCPUs (Intel Xeon).", "Together these used 13 vCPU-minutes."]}}